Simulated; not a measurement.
{"formula": "VCr5Ga2", "space_group": "P-4m2", "property": "Bader charges", "method": {"name": "r²SCAN, with Bader's analysis of the density", "program": "our DFT code", "known_error": "In our tests on over 100 crystals, our DFT code's and VASP's mean charges of an element differed by 0.01 e in the median, and by about 0.3 e at most, in perchlorates, where our DFT code's match a calculation with all the electrons."}, "notes": ["A Bader charge is not an oxidation state: in a salt it's usually smaller, and in an alloy it also counts how the atoms share the space.", "Our own script averages the atoms' charges, and gives any maximum of the density on a bond between two like atoms of a non-metal or metalloid to those atoms.", "Electrons between the atoms, as in an electride, count as an atom's unless the density has a maximum there.", "The remaining notes are on the crystal's structure and ground state.", "r²SCAN puts the magnetic metals Cr, Fe and Co too low in energy beside many of their compounds, so one that has been made can seem unstable, most of all where that element is among its competing phases.", "r²SCAN can give a metal moments that are too large, or that the real one lacks, and can choose the wrong order."], "values": {"mean_charges_e": {"V": 0.7, "Cr": 0.14, "Ga": -0.69}, "mean_basin_volumes_Å3": {"V": 10.3, "Cr": 11.7, "Ga": 14.0}}, "structure": {"cell": {"a": 4.596, "c": 4.572}, "sites": [["V", "1a", 0, 0, 0], ["Cr", "1d", 0, 0, 0.5], ["Cr", "4k", 0.252, 0.5, 0.2485], ["Ga", "2g", 0, 0.5, 0.7467]], "relaxed_in": "r²SCAN", "starting_structure": "a calculated one from the Open Quantum Materials Database"}, "ground_state": {"method": "r²SCAN", "program": "our DFT code", "energy_above_hull_meV_per_atom": 172, "magnetic_order": "antiferromagnetic"}, "run_times": {"this_property": ["Our DFT code, r²SCAN single point with Bader charges (16 atoms, 448 k-points, spin-polarised): 46 s on 16 vCPUs (AMD EPYC)."]}}